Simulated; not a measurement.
{"formula": "CaAu2Zn2Ga", "space_group": "P-3m1", "property": "relaxed structure and formation energy", "method": {"name": "r²SCAN", "program": "our DFT code", "known_error": "On alloys and other crystals with few anions or none in our tests, it missed measured formation enthalpies by 0.05 eV per atom and volumes by 1.5% on average. Its competing phases and elements may have used any of our builds. Put on one zero, their energies agreed within 0.13 meV per atom in nine of ten, but about one magnetic run in fifty ended in another state."}, "notes": ["A learned potential took the relaxation's first steps, and DFT finished it. No distortion of lower symmetry was looked for, except any that an order of spins or orbitals brings, so the crystal may be unstable against one.", "The values with spin–orbit coupling rest on a further run, with no atom moved. All the others leave it out. In our tests on six compounds, our DFT code and VASP differed by 0.01 eV per atom on average in the coupling's effect on the formation energy.", "The hull is built from a list of measured and predicted phases of these elements, in the same method. Most of those were relaxed by a learned potential and then loosely by DFT, which in a few left the potential's cell as it was.", "In our tests the cohesive energies of 22 transition metals missed by 0.4 eV per atom on average, and a compound carries its elements' errors in proportion.", "The states at the Fermi level are averaged over about 0.1 eV.", "The formation energy is relative to fcc Ca, fcc Au, hcp Zn and α-Ga.", "Our list of phases has no other structure of this formula, so none was compared."], "values": {"formation_energy_eV_per_atom": -0.419, "energy_above_hull_meV_per_atom": 89, "cohesive_energy_eV_per_atom": 2.87, "band_gap_eV": 0.0, "states_at_fermi_level_per_eV_per_atom": 0.32, "unenhanced_sommerfeld_coefficient_mJ_per_K2_per_mol_of_atoms": 0.76, "density_g_per_cm3": 9.21, "volume_Å3_per_atom": 19.07, "magnetic_order": "none", "formation_energy_with_spin_orbit_eV_per_atom": -0.432, "band_gap_with_spin_orbit_eV": 0.0, "states_at_fermi_level_with_spin_orbit_per_eV_per_atom": 0.32, "dimensions_of_bonding": 3, "is_polar": false, "nearest_neighbours_Å": {"Au–Zn": 2.55, "Zn–Ga": 2.9, "Ca–Au": 3.21}, "neighbours": {"Ca": "6 Au at 3.21 Å, 6 Zn at 3.25 Å and 2 Ga at 3.38 Å", "Au": "4 Zn (3 at 2.55 and 1 at 2.81 Å), 3 Ga at 2.93 Å and 3 Ca at 3.21 Å", "Zn": "4 Au (3 at 2.55 and 1 at 2.81 Å), 3 Ga at 2.90 Å and 3 Ca at 3.25 Å", "Ga": "6 Zn at 2.90 Å, 6 Au at 2.93 Å and 2 Ca at 3.38 Å"}, "shortest_distances_of_other_pairs_Å": {"Zn–Zn": 3.75, "Au–Au": 3.84}, "lowest_mixture_of_other_formulas": [{"formula": "CaAu2Zn4", "space_group": "P4_2/mnm", "share_of_atoms": 0.583, "formation_energy_eV_per_atom": -0.439, "structure_is_from": "Alexandria"}, {"formula": "CaAu2Ga2", "space_group": "P4/nmm", "share_of_atoms": 0.417, "formation_energy_eV_per_atom": -0.605, "structure_is_by_analogy": true}], "energy_above_that_mixture_meV_per_atom": 89}, "structure": {"cell": {"a": 4.422, "c": 6.759}, "sites": [["Ca", "1a", 0, 0, 0], ["Au", "2d", "1/3", "2/3", 0.2881], ["Zn", "2d", "1/3", "2/3", 0.7034], ["Ga", "1b", 0, 0, 0.5]], "relaxed_in": "r²SCAN", "before_relaxation": {"source": "a calculated one from the Alexandria database", "space_group": "P-3m1", "cell": {"a": 4.528, "c": 6.618}, "sites": [["Ca", "1a", 0, 0, 0], ["Au", "2d", "1/3", "2/3", 0.2806], ["Zn", "2d", "1/3", "2/3", 0.7126], ["Ga", "1b", 0, 0, 0.5]]}}, "notes_on_the_results": {"notes": ["No lower state came from starting with parallel spins."]}, "run_times": {"relaxation_and_ground_state": ["The learned potential PET-MAD, first guess at the structure, which DFT may not use (6 atoms): 11 s on 4 vCPUs (AMD EPYC).", "Our DFT code, r²SCAN single point, 5 runs (6 atoms): from 8 s (100 k-points, spin-polarised) to 13 s (972 k-points) on 4 vCPUs (AMD EPYC), summing to 50 s.", "Our DFT code, r²SCAN relaxation (6 atoms, 450 k-points, 6 steps): 18 s on 4 vCPUs (AMD EPYC).", "Our DFT code, r²SCAN single point with band energies (6 atoms, 450 k-points, bands at 254 k-points): 23 s on 4 vCPUs (AMD EPYC).", "Our DFT code, r²SCAN single point with density of states (6 atoms, 240 k-points, 1,920-point k-mesh for the density of states): 10 s on 4 vCPUs (AMD EPYC).", "Our DFT code, r²SCAN+SOC single point with density of states (6 atoms, 240 k-points, 1,920-point k-mesh for the density of states): 15 s on 16 vCPUs (AMD EPYC).", "Together these used 11 vCPU-minutes."]}}